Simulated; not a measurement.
{"formula": "Sc5ZrZn6", "space_group": "Cmmm", "property": "plasma frequency and Fermi velocity", "method": {"name": "r²SCAN", "program": "The DFT code and BoltzTraP2 26.3.1", "known_error": "In our tests on 28 metals, its plasma frequencies missed the measured ones by 13% in the median and were mostly too high, most of all in the magnets Fe and FeSn, at 1.7 and 2.6 times the measured."}, "notes": ["BoltzTraP2 interpolated the bands from 2800 irreducible k-points. The sums over the Fermi surface are at 300 K, without spin–orbit coupling. The plasma frequency is Drude's, unscreened. All electrons are taken to have one mean free path λ, which isn't calculated. Correlations that make electrons heavier are left out.", "These are the figures of the magnetic order that is given, and can change much with that order.", "The remaining notes are on the crystal's structure and ground state.", "r²SCAN can give a metal moments that are too large, or that the real one lacks, and can choose the wrong order."], "values": {"plasma_frequency_eV": 3.68, "rms_fermi_velocity_1e5_m_per_s": 3.79, "resistivity_times_mean_free_path_1e-16_ohm_m2": 14.7, "lowest_plasma_frequency_eV": 3.44, "highest_plasma_frequency_eV": 3.94, "resistivity_times_mean_free_path_along_best_axis_1e-16_ohm_m2": 12.8, "resistivity_times_mean_free_path_along_worst_axis_1e-16_ohm_m2": 16.6, "spin_polarisation_of_current_percent": -27}, "structure": {"cell": {"a": 4.702, "b": 14.131, "c": 6.667}, "sites": [["Sc", "2a", 0, 0, 0], ["Sc", "4i", 0, 0.3335, 0], ["Sc", "4j", 0, 0.3336, 0.5], ["Zr", "2d", 0, 0, 0.5], ["Zn", "4l", 0, 0.5, 0.2467], ["Zn", "8n", 0, 0.1678, 0.2478]], "relaxed_in": "r²SCAN", "starting_structure": "a calculated one from the Alexandria database"}, "ground_state": {"method": "r²SCAN", "program": "dft", "energy_above_hull_meV_per_atom": 9, "magnetic_order": "ferromagnetic"}, "notes_on_the_results": {"notes": ["The plasma frequency is 3.94 eV along a, 3.64 along b and 3.44 along c, with a root mean square of 3.68.", "The resistivity times λ is 12.8 × 10⁻¹⁶ Ω m² along a, 15.3 along b and 16.6 along c, with a harmonic mean of 14.7.", "The mean plasma frequency is 2.22 eV for the majority spin and 2.94 eV for the minority spin, which add in squares. In these sums the two spins have 0.31 and 0.36 states per eV and atom, with root-mean-square velocities of 3.37 and 4.13 × 10⁵ m/s. With one relaxation time, the current's spin polarisation is 27%, in favour of the minority spin."]}, "run_times": {"this_property": ["r²SCAN single point with band energies, 12 runs (12 atoms, 384 k-points, spin-polarised): from 23 s (bands at 70 k-points) to 65 s (bands at 933 k-points) on 16 vCPUs (AMD EPYC), summing to 10 min.", "BoltzTraP2, band interpolation and Boltzmann transport, 5 runs (12 atoms): from 5 s (17 bands, 70 irreducible k-points) to 42 s (17 bands, 2,800 irreducible k-points) on 4 vCPUs (AMD EPYC), summing to 74 s.", "Together these used 2.8 vCPU-hours."]}}